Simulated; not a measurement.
{"formula": "Ti3Al4C6", "space_group": "R-3m", "property": "surface energy and work function", "of": {"face": "(1 0 -1 1)", "termination": "C, with Ti at 0.86 Å and Al at 1.27 Å beneath it as cut"}, "method": {"name": "r²SCAN on a slab", "program": "dft", "known_error": "In our r²SCAN tests, work functions were 0.2 eV too low on average and up to 0.7 (37 faces of 16 crystals), and five elements' mean surface energies within 21% of measurement; compounds' are untested."}, "notes": ["The surface stress is rough: in our test on one face of a metal, it went from 0.8 to 1.9 N/m with the mesh and the thickness.", "The cut isn't flat, but goes round some atoms.", "The cut breaks 15.8 Ti–C (2.21 to 2.25 Å) and 7.9 Al–C (1.89 to 2.07 Å) bonds per nm², for the two new faces together.", "The slab is bare and stoichiometric. A learned potential (PET-OMat) chose its cut and starting positions, from which r²SCAN relaxed it. A reconstruction may have been missed, and no other thickness was tried."], "structure": {"cell": {"a": 3.214, "c": 47.064}, "sites": [["Ti", "3a", 0, 0, 0], ["Ti", "6c", 0, 0, 0.385], ["Al", "6c", 0, 0, 0.1469], ["Al", "6c", 0, 0, 0.2351], ["C", "6c", 0, 0, 0.0789], ["C", "6c", 0, 0, 0.1939], ["C", "6c", 0, 0, 0.3073]], "relaxed_in": "r²SCAN", "starting_structure": "a guess, made by putting other elements into another crystal's structure, and relaxing or resizing it with learned potentials", "slab": {"atoms": 52, "thickness_A": 11.1, "surface_cell": {"a": 3.21, "b": 15.8, "gamma": 95.8}}}, "values": {"surface_energy_J_per_m2": 2.37, "work_function_eV": 4.73, "tensile_surface_stress_averaged_over_directions_N_per_m": 0.2, "outer_atoms_move_out_from_slab_middle_A": {"C": -0.56}}, "ground_state": {"method": "r²SCAN", "program": "dft", "energy_above_hull_meV_per_atom": 75, "magnetic_order": "none"}, "run_times": {"this_property": ["The learned potential PET-OMat, first guess at the structure, which DFT may not use (13 atoms): 9 s on 4 vCPUs (Intel Xeon).", "The learned potential PET-OMat, screening and relaxations of candidate slabs, 3 runs (at most 112 atoms): from 84 s (1 face) to 4.0 min (15 faces) on 16 vCPUs, summing to 6.9 min.", "r²SCAN relaxation in a fixed cell, 3 runs (cell with vacuum): from 5 s (13 atoms, 144 k-points, 4 steps) to 89 s (104 atoms, 18 k-points, 6 steps) on 16 vCPUs (Intel Xeon), summing to 2.3 min.", "r²SCAN single point (13 atoms, 289 k-points, cell with vacuum): 15 s on 4 vCPUs (Intel Xeon).", "r²SCAN single point, 5 runs: from 16 s (13 atoms, 1,445 k-points) to 1.9 min (104 atoms, 36 k-points, cell with vacuum) on 16 vCPUs (Intel Xeon), summing to 4.6 min.", "Together these used 3.7 vCPU-hours.", "These runs were for 3 cuts of its faces together."]}}